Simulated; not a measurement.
{"formula": "La3Gd5O12", "space_group": "I2_12_12_1", "property": "infrared spectrum", "method": {"name": "r²SCAN, from the harmonic vibrations at Γ and the Born charges, with those charges from Berry phases, and with the electronic permittivity in HSE06", "program": "dft", "known_error": "In our tests of r²SCAN on 200 measured infrared and Raman lines of 41 crystals, half of the frequencies were within 1.6% and nine in ten within 7%, soft ones worst, but no intensity was compared with a measurement; none of those tests was on a magnet."}, "notes": ["In our tests HSE06's electronic permittivity was 5% below the measured one in MnO, and 7 to 25% below PBEsol+U's in four oxides.", "By symmetry, the optical modes are 27A, seen in Raman spectra alone; and 30B1 + 30B2 + 30B3, seen in both Raman and infrared spectra.", "Only a few kinds of bond are examined in naming a mode's motion, so it may also stretch others.", "The lines are at their harmonic, transverse frequencies. Stability away from Γ wasn't calculated. Intensities are areas, averaged over directions and for a mole of the formula as it's written. A relative one has the largest as 100, and is null where symmetry forbids the line. Brackets give the direction of the field that is absorbed. Only the main shares of the kinetic energy are given.", "The remaining notes are on the crystal's structure and ground state.", "The gap in r²SCAN is typically 20 to 30% too narrow, by our tests.", "r²SCAN can choose the wrong magnetic order, or give one to a crystal that really has none."], "caution": "Some of these results are doubtful; see the notes after them.", "values": {"infrared_active_lines": 90, "strongest_line_cm-1": 320, "its_intensity_km_per_mol": 2555, "total_intensity_km_per_mol": 17247, "highest_polar_longitudinal_frequency_cm-1": 583, "lines": [{"frequency_cm-1": 71, "symmetry": "A", "relative_intensity": null, "raman_active": true, "kinetic_energy": "La 76%, Gd 20%"}, {"frequency_cm-1": 77, "symmetry": "B1 (∥ c)", "relative_intensity": 0, "raman_active": true, "kinetic_energy": "La 80%"}, {"frequency_cm-1": 78, "symmetry": "B2 (∥ b)", "relative_intensity": 0, "raman_active": true, "kinetic_energy": "La 57%, Gd 37%"}, {"frequency_cm-1": 80, "symmetry": "B3 (∥ a)", "relative_intensity": 0, "raman_active": true, "kinetic_energy": "La 56%, Gd 37%"}, {"frequency_cm-1": 90, "symmetry": "A", "relative_intensity": null, "raman_active": true, "kinetic_energy": "Gd 52%, La 43%"}, {"frequency_cm-1": 90, "symmetry": "B1 (∥ c)", "relative_intensity": 0, "raman_active": true, "kinetic_energy": "Gd 74%, La 22%"}, {"frequency_cm-1": 91, "symmetry": "B2 (∥ b)", "relative_intensity": 0, "raman_active": true, "kinetic_energy": "Gd 77%, La 20%"}, {"frequency_cm-1": 92, "symmetry": "A", "relative_intensity": null, "raman_active": true, "kinetic_energy": "Gd 54%, La 41%"}, {"frequency_cm-1": 93, "symmetry": "B3 (∥ a)", "relative_intensity": 0, "raman_active": true, "kinetic_energy": "Gd 95%"}, {"frequency_cm-1": 97, "symmetry": "B2 (∥ b)", "relative_intensity": 0, "raman_active": true, "kinetic_energy": "Gd 94%"}, {"frequency_cm-1": 97, "symmetry": "B3 (∥ a)", "relative_intensity": 0, "raman_active": true, "kinetic_energy": "Gd 70%, La 24%"}, {"frequency_cm-1": 97, "symmetry": "B1 (∥ c)", "relative_intensity": 0, "raman_active": true, "kinetic_energy": "Gd 78%, La 16%"}, {"frequency_cm-1": 109, "symmetry": "B1 (∥ c)", "relative_intensity": 0, "raman_active": true, "kinetic_energy": "La 65%, Gd 31%"}, {"frequency_cm-1": 111, "symmetry": "B3 (∥ a)", "relative_intensity": 0, "raman_active": true, "kinetic_energy": "La 59%, Gd 38%"}, {"frequency_cm-1": 111, "symmetry": "A", "relative_intensity": null, "raman_active": true, "kinetic_energy": "Gd 78%, La 16%"}, {"frequency_cm-1": 112, "symmetry": "B2 (∥ b)", "relative_intensity": 0, "raman_active": true, "kinetic_energy": "La 66%, Gd 31%"}, {"frequency_cm-1": 116, "symmetry": "B1 (∥ c)", "relative_intensity": 0, "raman_active": true, "kinetic_energy": "Gd 70%, La 26%"}, {"frequency_cm-1": 117, "symmetry": "B2 (∥ b)", "relative_intensity": 0, "raman_active": true, "kinetic_energy": "Gd 58%, La 36%"}, {"frequency_cm-1": 117, "symmetry": "B3 (∥ a)", "relative_intensity": 0, "raman_active": true, "kinetic_energy": "Gd 75%, La 21%"}, {"frequency_cm-1": 127, "symmetry": "B3 (∥ a)", "relative_intensity": 0, "raman_active": true, "kinetic_energy": "Gd 66%, La 33%"}, {"frequency_cm-1": 128, "symmetry": "B2 (∥ b)", "relative_intensity": 0, "raman_active": true, "kinetic_energy": "Gd 60%, La 38%"}, {"frequency_cm-1": 129, "symmetry": "B1 (∥ c)", "relative_intensity": 0, "raman_active": true, "kinetic_energy": "Gd 67%, La 31%"}, {"frequency_cm-1": 132, "symmetry": "B3 (∥ a)", "relative_intensity": 0, "raman_active": true, "kinetic_energy": "Gd 92%"}, {"frequency_cm-1": 134, "symmetry": "B2 (∥ b)", "relative_intensity": 0, "raman_active": true, "kinetic_energy": "La 54%, Gd 42%"}, {"frequency_cm-1": 135, "symmetry": "B1 (∥ c)", "relative_intensity": 0, "raman_active": true, "kinetic_energy": "Gd 92%"}, {"frequency_cm-1": 138, "symmetry": "B3 (∥ a)", "relative_intensity": 0, "raman_active": true, "kinetic_energy": "Gd 69%, La 27%"}, {"frequency_cm-1": 141, "symmetry": "B2 (∥ b)", "relative_intensity": 0, "raman_active": true, "kinetic_energy": "Gd 64%, La 31%"}, {"frequency_cm-1": 142, "symmetry": "A", "relative_intensity": null, "raman_active": true, "kinetic_energy": "Gd 89%"}, {"frequency_cm-1": 143, "symmetry": "B1 (∥ c)", "relative_intensity": 0, "raman_active": true, "kinetic_energy": "Gd 71%, La 25%"}, {"frequency_cm-1": 145, "symmetry": "A", "relative_intensity": null, "raman_active": true, "kinetic_energy": "Gd 71%, La 24%"}, {"frequency_cm-1": 161, "symmetry": "B2 (∥ b)", "relative_intensity": 0, "raman_active": true, "kinetic_energy": "Gd 83%"}, {"frequency_cm-1": 163, "symmetry": "B3 (∥ a)", "relative_intensity": 0, "raman_active": true, "kinetic_energy": "Gd 86%"}, {"frequency_cm-1": 166, "symmetry": "A", "relative_intensity": null, "raman_active": true, "kinetic_energy": "Gd 55%, La 40%"}, {"frequency_cm-1": 167, "symmetry": "B1 (∥ c)", "relative_intensity": 0, "raman_active": true, "kinetic_energy": "Gd 62%, La 32%"}, {"frequency_cm-1": 175, "symmetry": "B3 (∥ a)", "relative_intensity": 0, "raman_active": true, "kinetic_energy": "Gd 77%, La 17%"}, {"frequency_cm-1": 175, "symmetry": "B2 (∥ b)", "relative_intensity": 0, "raman_active": true, "kinetic_energy": "Gd 66%, La 28%"}, {"frequency_cm-1": 176, "symmetry": "B1 (∥ c)", "relative_intensity": 0, "raman_active": true, "kinetic_energy": "Gd 74%, La 21%"}, {"frequency_cm-1": 176, "symmetry": "B2 (∥ b)", "relative_intensity": 2, "raman_active": true, "kinetic_energy": "La 50%, Gd 37%"}, {"frequency_cm-1": 180, "symmetry": "A", "relative_intensity": null, "raman_active": true, "kinetic_energy": "La 58%, Gd 36%"}, {"frequency_cm-1": 183, "symmetry": "B1 (∥ c)", "relative_intensity": 2, "raman_active": true, "kinetic_energy": "La 70%, Gd 16%"}, {"frequency_cm-1": 183, "symmetry": "B3 (∥ a)", "relative_intensity": 0, "raman_active": true, "kinetic_energy": "La 52%, Gd 38%"}, {"frequency_cm-1": 187, "symmetry": "A", "relative_intensity": null, "raman_active": true, "kinetic_energy": "La 74%, Gd 20%"}, {"frequency_cm-1": 214, "symmetry": "B3 (∥ a)", "relative_intensity": 2, "raman_active": true, "kinetic_energy": "La 46%, Gd 46%"}, {"frequency_cm-1": 215, "symmetry": "B2 (∥ b)", "relative_intensity": 1, "raman_active": true, "kinetic_energy": "La 48%, Gd 46%"}, {"frequency_cm-1": 216, "symmetry": "B1 (∥ c)", "relative_intensity": 0, "raman_active": true, "kinetic_energy": "Gd 52%, La 43%"}, {"frequency_cm-1": 228, "symmetry": "B3 (∥ a)", "relative_intensity": 87, "raman_active": true, "kinetic_energy": "O 84%", "motion": "stretches Gd–O"}, {"frequency_cm-1": 233, "symmetry": "B2 (∥ b)", "relative_intensity": 86, "raman_active": true, "kinetic_energy": "O 82%", "motion": "stretches Gd–O"}, {"frequency_cm-1": 237, "symmetry": "B1 (∥ c)", "relative_intensity": 91, "raman_active": true, "kinetic_energy": "O 82%", "motion": "stretches Gd–O"}, {"frequency_cm-1": 253, "symmetry": "B2 (∥ b)", "relative_intensity": 2, "raman_active": true, "kinetic_energy": "O 95%", "motion": "stretches Gd–O"}, {"frequency_cm-1": 254, "symmetry": "B3 (∥ a)", "relative_intensity": 7, "raman_active": true, "kinetic_energy": "O 96%", "motion": "stretches Gd–O"}, {"frequency_cm-1": 255, "symmetry": "B1 (∥ c)", "relative_intensity": 5, "raman_active": true, "kinetic_energy": "O 95%", "motion": "stretches Gd–O"}, {"frequency_cm-1": 264, "symmetry": "A", "relative_intensity": null, "raman_active": true, "kinetic_energy": "O 96%", "motion": "stretches La–O"}, {"frequency_cm-1": 265, "symmetry": "B3 (∥ a)", "relative_intensity": 0, "raman_active": true, "kinetic_energy": "O 97%", "motion": "stretches La–O and Gd–O"}, {"frequency_cm-1": 265, "symmetry": "B1 (∥ c)", "relative_intensity": 1, "raman_active": true, "kinetic_energy": "O 97%", "motion": "stretches La–O and Gd–O"}, {"frequency_cm-1": 266, "symmetry": "B2 (∥ b)", "relative_intensity": 4, "raman_active": true, "kinetic_energy": "O 93%", "motion": "stretches Gd–O"}, {"frequency_cm-1": 270, "symmetry": "B3 (∥ a)", "relative_intensity": 0, "raman_active": true, "kinetic_energy": "O 93%", "motion": "stretches Gd–O"}, {"frequency_cm-1": 271, "symmetry": "B1 (∥ c)", "relative_intensity": 2, "raman_active": true, "kinetic_energy": "O 92%"}, {"frequency_cm-1": 271, "symmetry": "B2 (∥ b)", "relative_intensity": 0, "raman_active": true, "kinetic_energy": "O 94%", "motion": "stretches Gd–O and La–O"}, {"frequency_cm-1": 273, "symmetry": "A", "relative_intensity": null, "raman_active": true, "kinetic_energy": "O 98%", "motion": "stretches Gd–O"}, {"frequency_cm-1": 276, "symmetry": "B2 (∥ b)", "relative_intensity": 16, "raman_active": true, "kinetic_energy": "O 94%", "motion": "stretches La–O and Gd–O"}, {"frequency_cm-1": 283, "symmetry": "B3 (∥ a)", "relative_intensity": 9, "raman_active": true, "kinetic_energy": "O 92%", "motion": "stretches Gd–O and La–O"}, {"frequency_cm-1": 283, "symmetry": "A", "relative_intensity": null, "raman_active": true, "kinetic_energy": "O 99%", "motion": "stretches Gd–O"}, {"frequency_cm-1": 283, "symmetry": "B1 (∥ c)", "relative_intensity": 11, "raman_active": true, "kinetic_energy": "O 94%", "motion": "stretches La–O and Gd–O"}, {"frequency_cm-1": 298, "symmetry": "A", "relative_intensity": null, "raman_active": true, "kinetic_energy": "O 97%", "motion": "stretches Gd–O"}, {"frequency_cm-1": 300, "symmetry": "B2 (∥ b)", "relative_intensity": 0, "raman_active": true, "kinetic_energy": "O 97%"}, {"frequency_cm-1": 301, "symmetry": "B1 (∥ c)", "relative_intensity": 1, "raman_active": true, "kinetic_energy": "O 96%", "motion": "stretches Gd–O"}, {"frequency_cm-1": 302, "symmetry": "B2 (∥ b)", "relative_intensity": 6, "raman_active": true, "kinetic_energy": "O 96%", "motion": "stretches Gd–O"}, {"frequency_cm-1": 303, "symmetry": "B3 (∥ a)", "relative_intensity": 0, "raman_active": true, "kinetic_energy": "O 97%"}, {"frequency_cm-1": 305, "symmetry": "B1 (∥ c)", "relative_intensity": 4, "raman_active": true, "kinetic_energy": "O 97%", "motion": "stretches Gd–O and La–O"}, {"frequency_cm-1": 305, "symmetry": "B3 (∥ a)", "relative_intensity": 0, "raman_active": true, "kinetic_energy": "O 98%", "motion": "stretches Gd–O and La–O"}, {"frequency_cm-1": 307, "symmetry": "A", "relative_intensity": null, "raman_active": true, "kinetic_energy": "O 97%"}, {"frequency_cm-1": 318, "symmetry": "B1 (∥ c)", "relative_intensity": 83, "raman_active": true, "kinetic_energy": "O 92%", "motion": "stretches La–O"}, {"frequency_cm-1": 320, "symmetry": "B3 (∥ a)", "relative_intensity": 100, "raman_active": true, "kinetic_energy": "O 92%", "motion": "stretches La–O"}, {"frequency_cm-1": 320, "symmetry": "A", "relative_intensity": null, "raman_active": true, "kinetic_energy": "O 96%"}, {"frequency_cm-1": 324, "symmetry": "B2 (∥ b)", "relative_intensity": 86, "raman_active": true, "kinetic_energy": "O 92%", "motion": "stretches La–O"}, {"frequency_cm-1": 329, "symmetry": "A", "relative_intensity": null, "raman_active": true, "kinetic_energy": "O 97%", "motion": "stretches La–O and Gd–O"}, {"frequency_cm-1": 333, "symmetry": "A", "relative_intensity": null, "raman_active": true, "kinetic_energy": "O 97%", "motion": "stretches La–O"}, {"frequency_cm-1": 333, "symmetry": "B3 (∥ a)", "relative_intensity": 1, "raman_active": true, "kinetic_energy": "O 96%", "motion": "stretches Gd–O"}, {"frequency_cm-1": 337, "symmetry": "B1 (∥ c)", "relative_intensity": 2, "raman_active": true, "kinetic_energy": "O 96%", "motion": "stretches La–O and Gd–O"}, {"frequency_cm-1": 337, "symmetry": "B2 (∥ b)", "relative_intensity": 4, "raman_active": true, "kinetic_energy": "O 96%", "motion": "stretches La–O and Gd–O"}, {"frequency_cm-1": 342, "symmetry": "A", "relative_intensity": null, "raman_active": true, "kinetic_energy": "O 96%", "motion": "stretches La–O and Gd–O"}, {"frequency_cm-1": 345, "symmetry": "B3 (∥ a)", "relative_intensity": 4, "raman_active": true, "kinetic_energy": "O 96%", "motion": "stretches Gd–O and La–O"}, {"frequency_cm-1": 347, "symmetry": "B1 (∥ c)", "relative_intensity": 0, "raman_active": true, "kinetic_energy": "O 97%", "motion": "stretches Gd–O"}, {"frequency_cm-1": 349, "symmetry": "B2 (∥ b)", "relative_intensity": 0, "raman_active": true, "kinetic_energy": "O 97%", "motion": "stretches Gd–O"}, {"frequency_cm-1": 352, "symmetry": "A", "relative_intensity": null, "raman_active": true, "kinetic_energy": "O 96%", "motion": "stretches La–O"}, {"frequency_cm-1": 357, "symmetry": "B3 (∥ a)", "relative_intensity": 3, "raman_active": true, "kinetic_energy": "O 98%", "motion": "stretches Gd–O"}, {"frequency_cm-1": 357, "symmetry": "B1 (∥ c)", "relative_intensity": 7, "raman_active": true, "kinetic_energy": "O 98%", "motion": "stretches Gd–O"}, {"frequency_cm-1": 358, "symmetry": "B2 (∥ b)", "relative_intensity": 6, "raman_active": true, "kinetic_energy": "O 98%", "motion": "stretches Gd–O and La–O"}, {"frequency_cm-1": 366, "symmetry": "A", "relative_intensity": null, "raman_active": true, "kinetic_energy": "O 97%", "motion": "stretches Gd–O"}, {"frequency_cm-1": 383, "symmetry": "B1 (∥ c)", "relative_intensity": 0, "raman_active": true, "kinetic_energy": "O 97%", "motion": "stretches La–O and Gd–O"}, {"frequency_cm-1": 384, "symmetry": "B3 (∥ a)", "relative_intensity": 0, "raman_active": true, "kinetic_energy": "O 98%", "motion": "stretches Gd–O"}, {"frequency_cm-1": 384, "symmetry": "B2 (∥ b)", "relative_intensity": 0, "raman_active": true, "kinetic_energy": "O 97%"}, {"frequency_cm-1": 391, "symmetry": "B3 (∥ a)", "relative_intensity": 0, "raman_active": true, "kinetic_energy": "O 98%", "motion": "stretches Gd–O"}, {"frequency_cm-1": 391, "symmetry": "B2 (∥ b)", "relative_intensity": 1, "raman_active": true, "kinetic_energy": "O 99%", "motion": "stretches La–O and Gd–O"}, {"frequency_cm-1": 395, "symmetry": "B1 (∥ c)", "relative_intensity": 5, "raman_active": true, "kinetic_energy": "O 99%", "motion": "stretches Gd–O and La–O"}, {"frequency_cm-1": 398, "symmetry": "A", "relative_intensity": null, "raman_active": true, "kinetic_energy": "O 98%", "motion": "stretches Gd–O"}, {"frequency_cm-1": 402, "symmetry": "B3 (∥ a)", "relative_intensity": 0, "raman_active": true, "kinetic_energy": "O 99%", "motion": "stretches Gd–O and La–O"}, {"frequency_cm-1": 407, "symmetry": "B1 (∥ c)", "relative_intensity": 0, "raman_active": true, "kinetic_energy": "O 99%", "motion": "stretches Gd–O"}, {"frequency_cm-1": 410, "symmetry": "B2 (∥ b)", "relative_intensity": 0, "raman_active": true, "kinetic_energy": "O 99%", "motion": "stretches Gd–O"}, {"frequency_cm-1": 418, "symmetry": "B1 (∥ c)", "relative_intensity": 0, "raman_active": true, "kinetic_energy": "O 99%", "motion": "stretches Gd–O"}, {"frequency_cm-1": 421, "symmetry": "B2 (∥ b)", "relative_intensity": 0, "raman_active": true, "kinetic_energy": "O 99%", "motion": "stretches Gd–O"}, {"frequency_cm-1": 424, "symmetry": "B3 (∥ a)", "relative_intensity": 0, "raman_active": true, "kinetic_energy": "O 99%", "motion": "stretches Gd–O"}, {"frequency_cm-1": 462, "symmetry": "A", "relative_intensity": null, "raman_active": true, "kinetic_energy": "O 97%", "motion": "stretches Gd–O"}, {"frequency_cm-1": 495, "symmetry": "B3 (∥ a)", "relative_intensity": 0, "raman_active": true, "kinetic_energy": "O 97%", "motion": "stretches La–O"}, {"frequency_cm-1": 495, "symmetry": "B1 (∥ c)", "relative_intensity": 0, "raman_active": true, "kinetic_energy": "O 97%", "motion": "stretches La–O"}, {"frequency_cm-1": 504, "symmetry": "B2 (∥ b)", "relative_intensity": 0, "raman_active": true, "kinetic_energy": "O 97%", "motion": "stretches La–O and Gd–O"}, {"frequency_cm-1": 520, "symmetry": "B2 (∥ b)", "relative_intensity": 5, "raman_active": true, "kinetic_energy": "O 97%", "motion": "stretches Gd–O"}, {"frequency_cm-1": 520, "symmetry": "B3 (∥ a)", "relative_intensity": 7, "raman_active": true, "kinetic_energy": "O 97%", "motion": "stretches Gd–O and La–O"}, {"frequency_cm-1": 521, "symmetry": "B1 (∥ c)", "relative_intensity": 8, "raman_active": true, "kinetic_energy": "O 96%", "motion": "stretches Gd–O"}, {"frequency_cm-1": 525, "symmetry": "A", "relative_intensity": null, "raman_active": true, "kinetic_energy": "O 100%", "motion": "stretches La–O"}, {"frequency_cm-1": 531, "symmetry": "A", "relative_intensity": null, "raman_active": true, "kinetic_energy": "O 99%", "motion": "stretches Gd–O"}, {"frequency_cm-1": 536, "symmetry": "A", "relative_intensity": null, "raman_active": true, "kinetic_energy": "O 100%", "motion": "stretches Gd–O"}, {"frequency_cm-1": 542, "symmetry": "B2 (∥ b)", "relative_intensity": 0, "raman_active": true, "kinetic_energy": "O 97%", "motion": "stretches Gd–O"}, {"frequency_cm-1": 546, "symmetry": "A", "relative_intensity": null, "raman_active": true, "kinetic_energy": "O 97%", "motion": "stretches Gd–O"}, {"frequency_cm-1": 547, "symmetry": "B3 (∥ a)", "relative_intensity": 0, "raman_active": true, "kinetic_energy": "O 98%", "motion": "stretches Gd–O and La–O"}, {"frequency_cm-1": 548, "symmetry": "B1 (∥ c)", "relative_intensity": 0, "raman_active": true, "kinetic_energy": "O 97%", "motion": "stretches Gd–O"}, {"frequency_cm-1": 551, "symmetry": "A", "relative_intensity": null, "raman_active": true, "kinetic_energy": "O 98%", "motion": "stretches Gd–O"}]}, "structure": {"cell": {"a": 11.013, "b": 11.004, "c": 11.021}, "sites": [["La", "4a", 0.0259, 0, 0.25], ["La", "8d", 0.2456, 0.248, 0.747], ["Gd", "4a", 0.5291, 0, 0.25], ["Gd", "4b", 0.25, 0.0315, 0], ["Gd", "4b", 0.25, 0.5278, 0], ["Gd", "4c", 0, 0.25, 0.4737], ["Gd", "4c", 0, 0.25, 0.9696], ["O", "8d", 0.1031, 0.355, 0.6204], ["O", "8d", 0.1104, 0.1524, 0.1169], ["O", "8d", 0.1187, 0.1044, 0.8536], ["O", "8d", 0.1246, 0.3897, 0.3583], ["O", "8d", 0.1464, 0.1199, 0.3989], ["O", "8d", 0.1462, 0.3803, 0.8935]], "relaxed_in": "r²SCAN", "starting_structure": "a guess, made by putting other elements into another crystal's structure, and relaxing or resizing it with learned potentials"}, "ground_state": {"method": "r²SCAN", "program": "dft", "energy_above_hull_meV_per_atom": 14, "magnetic_order": "ferrimagnetic", "kind_of_order_is_decided_in_this_method": false}, "notes_on_the_results": {"notes": ["The second strongest line, at 237 cm⁻¹, is 91% as strong as the strongest, so a small error could make them change places.", "The Born charges, as means over directions and each element's atoms, are 4.06 for La, 3.75 for Gd and −2.58 for O. A line's dipole needn't follow from the mean Born charges, since their principal values run from 3.05 to 4.67 for La and from −3.12 to −2.17 for O.", "The remaining notes are on the crystal's structure and ground state.", "The magnetic order is undecided, since the lowest states are too close to rank with confidence.", "The gap depends on the order: in r²SCAN and on the same k-points, another state, with opposed spins and no net moment, has a gap that is 0.05 eV wider."]}, "run_times": {"this_property": ["r²SCAN finite-difference Γ-point phonons with their ground state (40 atoms, 16 k-points, spin-polarised): 23 min on 16 vCPUs (AMD EPYC).", "r²SCAN single point with Berry-phase polarisation, 61 runs (40 atoms, 3×3×3 k-mesh, spin-polarised): 40 s to 7.1 min each on 16 vCPUs, summing to 94 min.", "HSE06 single point (40 atoms, 4 k-points, spin-polarised): 1.8 min on 16 vCPUs (Intel Xeon).", "HSE06 DFPT permittivity and Born charges with their ground state (40 atoms, 4 k-points, further k-points of its own for the field's response, spin-polarised): 16 min on 32 vCPUs (Intel Xeon).", "Together these used 40 vCPU-hours."]}}